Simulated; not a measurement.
{"formula": "CaRu2GeP", "space_group": "I4mm", "property": "Bader charges", "method": {"name": "r²SCAN, with Bader's analysis of the density", "program": "our DFT code", "known_error": "In our tests on over 100 crystals, our DFT code's and VASP's mean charges of an element differed by 0.01 e in the median, and by about 0.3 e at most, in perchlorates, where our DFT code's match a calculation with all the electrons."}, "notes": ["A Bader charge is not an oxidation state: in a salt it's usually smaller, and in an alloy it also counts how the atoms share the space.", "Our own script averages the atoms' charges, and gives any maximum of the density on a bond between two like atoms of a non-metal or metalloid to those atoms.", "Electrons between the atoms, as in an electride, count as an atom's unless the density has a maximum there."], "structure": {"cell": {"a": 4.141, "c": 9.885}, "sites": [["Ca", "2a", 0, 0, 0], ["Ru", "4b", 0, 0.5, 0.2431], ["Ge", "2a", 0, 0, 0.3731], ["P", "2a", 0, 0, 0.6397]], "relaxed_in": "r²SCAN", "starting_structure": "a calculated one from the Open Quantum Materials Database"}, "values": {"mean_charges_e": {"Ca": 1.42, "Ru": -0.4, "Ge": -0.08, "P": -0.54}, "mean_basin_volumes_Å3": {"Ca": 13.0, "Ru": 18.4, "Ge": 17.6, "P": 17.3}}, "ground_state": {"method": "r²SCAN", "program": "our DFT code", "energy_above_hull_meV_per_atom": 0, "magnetic_order": "none"}, "run_times": {"this_property": ["Our DFT code, r²SCAN single point with Bader charges (5 atoms, 1,125 k-points): 22 s on 4 vCPUs (AMD EPYC)."]}}